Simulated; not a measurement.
{"formula": "ThCo", "space_group": "Cmcm", "property": "phonon-limited electrical resistivity", "method": {"name": "Harmonic phonons and their coupling to the electrons by linear response in r²SCAN, without spin–orbit coupling, and then the Boltzmann equation, whose result our own script scales to the converged plasma energy", "program": "dft", "known_error": "In our tests it gave 0.35 to 1.6 times the measured resistivities of 37 compounds, and typically 0.85 times."}, "notes": ["The mesh of phonons stands for a supercell 11 Å wide. The electrons' smearing of 0.4 eV, with which the phonons were calculated, can hide a weak charge-density wave. For the sums over the Fermi surface, the phonons and their coupling were interpolated onto a much denser mesh.", "The resistivity that is given without an axis is the inverse of the conductivity's mean over directions, the mean free path is a mean too, and the plasma energy a root mean square.", "The mean free path isn't scaled to the converged plasma energy, and its convergence with the mesh for the Fermi surface wasn't checked. With an eighth of the points on the mesh for the Fermi surface, the resistivity comes out within 1%, and the wire's differs by under 1%. The full mesh's density of states is within 3% of the converged one. The phonons' own mesh wasn't refined. At q = (0, 1, 0), q = (0, 1, 0.5), q = (0.5, 0.5, 0) and q = (0.5, 0.5, 0.5) in the reciprocal axes of the cell that is given, where a distortion would double the primitive cell, the phonons are merely interpolated, so an instability there could be missed.", "Spin fluctuations are left out, and if they are strong here they would add to the resistivity. Spin–orbit coupling is left out, which may matter with Th.", "In our tests on 20 superconductors, λ in r²SCAN was typically 1.5 times the value inferred from experiment."], "caution": "The crystal's structure or ground state is in some doubt; see the notes after the results.", "structure": {"cell": {"a": 3.691, "b": 11.252, "c": 3.933}, "sites": [["Th", "4c", 0, 0.1322, 0.25], ["Co", "4c", 0, 0.4088, 0.25]], "relaxed_in": "r²SCAN", "starting_structure": "a measured one from the Crystallography Open Database"}, "values": {"resistivity_300K_microohm_cm": 18, "resistivity_by_axis_300K_microohm_cm": {"a": 14, "b": 32, "c": 15}, "resistivity_rise_300K_percent_per_K": 0.34, "resistivity_77K_microohm_cm": 3.7, "resistivity_of_8nm_wire_along_best_of_three_axes_300K_microohm_cm": 23, "current_weighted_mean_free_path_300K_nm": 6.2, "drude_lifetime_300K_fs": 9.2, "electronic_thermal_conductivity_by_wiedemann_franz_300K_W_per_m_K": 41, "plasma_energy_eV": 5.4, "plasma_energy_by_axis_eV": {"a": 6.0, "b": 4.0, "c": 6.0}, "root_mean_square_fermi_speed_1e6_m_per_s": 0.59, "states_of_both_spins_at_fermi_level_per_eV_per_atom": 0.67, "electron_phonon_coupling_lambda": 0.47, "transport_electron_phonon_coupling": 0.47, "phonon_energy_below_which_half_of_the_transport_coupling_lies_meV": 10, "phonon_energy_below_which_half_of_the_resistivity_at_77K_lies_meV": 8.8}, "ground_state": {"method": "r²SCAN", "program": "dft", "energy_above_hull_meV_per_atom": 0, "magnetic_order": "none"}, "notes_on_the_results": {"notes": ["In μΩ cm, the resistivity is 1207 times the transport coupling, λ_tr, over the square of the plasma energy in eV, times 0.98 for how fully 300 K excites the phonons, and times 0.95 for the rest: the current favours the states that scatter least, and the bands change within kT of the Fermi level. The rise with temperature and the value at 77 K are by Ziman's formula, which at 77 K lay 10 to 80% above the full Boltzmann equation in our tests.", "The wire is a square one along c, the best of three directions at right angles, whose walls scatter every electron diffusely. Wires in other directions may differ: in our two tests on cubic metals, they gave up to 7% more in NiAl, and about twice as much in ReO₃.", "The remaining notes are on the crystal's structure and ground state.", "Only estimates put some other structures of this formula higher, so one may still be lower. They rest partly on a stored DFT result in the DFT code's r²SCAN, and partly on structures that a learned potential relaxed, and DFT didn't."]}, "run_times": {"this_property": ["r²SCAN single point (4 atoms, 120 k-points): 6 s on 4 vCPUs (Intel Xeon).", "r²SCAN relaxation (4 atoms, 480 k-points, 4 steps): 13 s on 4 vCPUs (Intel Xeon).", "r²SCAN relaxation (4 atoms, 2,700 k-points, 3 steps): 11 s on 16 vCPUs (AMD EPYC).", "r²SCAN DFPT electron–phonon coupling with its ground state, Boltzmann resistivity and Eliashberg equations (4 atoms, 324 k-points, 12-point q-mesh, 6,144-point fine k- and q-mesh): 78 min on 16 vCPUs (Intel Xeon).", "Together these used 21 vCPU-hours."]}}